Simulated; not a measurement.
{"material": "amorphous Al₀.₇Ca₀.₃O₁.₃₅ on 4H-SiC", "family": "amorphous insulators on GaN and silicon carbide", "design": {"channel": "4H-SiC", "host": "Al", "guest": "Ca", "share": 0.3, "nitrogen": 0}, "what": "one periodic stack of amorphous Al₀.₇Ca₀.₃O₁.₃₅ and 4H-SiC(0001), with two interfaces", "formula": "Al34Ca14C120H24O77Si120", "method": "Quenched from the melt with the learned potential PET-MAD, and partly relaxed in r²SCAN with the channel's inner planes held. The barriers use this stack's line-up, HSE06 edges for the channel, and dielectric-dependent PBE0 edges for the vibrating glass. The channel is two mirrored halves, whose backs are capped with hydrogen and face each other across a gap.", "check_against_measurements": {"summary": "Barriers for holes were compared with 18 photoemission values from three groups, mostly of simple oxides on GaN. A change of insulator within one group's values was 0.63 eV off, against 1.03 eV for predicting no change, but among the metal oxides alone it was hardly better than predicting no change. Barriers for electrons failed the same check (1.6 eV off, no better than no change), and oxynitrides, the interface's own dipole and the other properties are unchecked.", "properties": {"barrier for holes": {"bar": "missed, with an error in a change of 0.63 eV, where 0.5 was allowed and predicting no change gives 1.03", "least_change_taken_as_resolved": "0.65 eV"}}, "failed": {"barrier for electrons": "an error in a change of 1.63 eV, against a bar of 0.50 and 1.60 for predicting no change"}}, "known_limit": "Against 12 measured cases on GaN and SiC, ten of this method's conduction edges were within about 0.8 eV, as often high as low. MgO's was about 3 eV too low, and that of an oxide of Al and Ti 1.5 eV too high. So a change in the barrier for electrons between insulators was no better than predicting none.", "caveats": ["By our own rule, a cell is partly crystallised if its cations' strongest Bragg peak is over half a perfect crystal's. Glassy ones have 0.15 to 0.4 of it, and some lie between.", "The hybrid's gaps of these glasses can miss those of real films by about 2 eV either way. Silica's is 9.9 eV against a measured 8.9 (Afanas'ev and Stesmans, 2000), and MgO's barriers on GaN are 2.3 eV for holes and 0.1 for electrons, against a measured 1.2 and 2.8 (Supardan and colleagues, 2019)."], "against_photoemission": "This very pair wasn't compared. In the check's Al₂O₃ on 4H-SiC, the insulator's conduction edge over the channel's valence edge is 0.82 eV below one group's measured value, and the barrier for holes is 0.71 eV above one group's measured value. This design may miss by another amount.", "quench_ps": 13.8, "partly_crystallised": false, "strongest_bragg_peak_of_the_cations": 0.23, "barriers_ev": {"electrons": 1.008, "holes": 2.725}, "r2scan_gap_at_one_k_point_ev": 2.379, "largest_force_left_ev_angstrom": 0.132, "structure_from_learned_potential": {"lattice_angstrom": [[9.228, 5.328, 0.0], [-9.228, 5.328, 0.0], [0.0, 0.0, 45.663]], "sites_fractional": [["Si", 0.9973, 0.4981, 0.6026], ["Si", 0.1597, 0.8334, 0.6028], ["Si", 0.9968, 0.9997, 0.6009], ["Si", 0.1676, 0.333, 0.6005], ["Si", 0.3304, 0.6685, 0.6008], ["Si", 0.3302, 0.1653, 0.6009], ["Si", 0.502, 0.5043, 0.5983], ["Si", 0.6642, 0.8337, 0.5998], ["Si", 0.4986, 0.0022, 0.5991], ["Si", 0.6654, 0.3314, 0.599], ["Si", 0.8309, 0.6684, 0.5985], ["Si", 0.8274, 0.165, 0.5996], ["C", 0.1622, 0.6672, 0.5881], ["C", 0.3283, 0.9982, 0.5875], ["C", 0.1648, 0.1648, 0.5868], ["C", 0.3334, 0.502, 0.5866], ["C", 0.4981, 0.8344, 0.5863], ["C", 0.4981, 0.3334, 0.5866], ["C", 0.6655, 0.6685, 0.5852], ["C", 0.8314, 0.0002, 0.5866], ["C", 0.6647, 0.1677, 0.585], ["C", 0.8316, 0.4996, 0.5871], ["C", 0.998, 0.8344, 0.5862], ["C", 0.9985, 0.3325, 0.5873], ["Si", 0.1655, 0.6669, 0.546], ["Si", 0.3316, 0.9991, 0.5455], ["Si", 0.1661, 0.1659, 0.5453], ["Si", 0.3332, 0.5005, 0.5451], ["Si", 0.4995, 0.8333, 0.5451], ["Si", 0.4994, 0.333, 0.5448], ["Si", 0.6663, 0.6672, 0.5443], ["Si", 0.8332, 0.0001, 0.5451], ["Si", 0.6666, 0.167, 0.5443], ["Si", 0.8335, 0.4998, 0.5452], ["Si", 0.0003, 0.8339, 0.5451], ["Si", 0.9999, 0.3335, 0.5456], ["C", 0.1667, 0.5, 0.5313], ["C", 0.3333, 0.8333, 0.5313], ["C", 0.1667, 1.0, 0.5313], ["C", 0.3333, 0.3333, 0.5313], ["C", 0.5, 0.6667, 0.5313], ["C", 0.5, 0.1667, 0.5313], ["C", 0.6667, 0.5, 0.5313], ["C", 0.8333, 0.8333, 0.5313], ["C", 0.6667, 1.0, 0.5313], ["C", 0.8333, 0.3333, 0.5313], ["C", 0.0, 0.6667, 0.5313], ["C", 0.0, 0.1667, 0.5313], ["Si", 0.1667, 0.5, 0.4899], ["Si", 0.3333, 0.8333, 0.4899], ["Si", 0.1667, 1.0, 0.4899], ["Si", 0.3333, 0.3333, 0.4899], ["Si", 0.5, 0.6667, 0.4899], ["Si", 0.5, 0.1667, 0.4899], ["Si", 0.6667, 0.5, 0.4899], ["Si", 0.8333, 0.8333, 0.4899], ["Si", 0.6667, 1.0, 0.4899], ["Si", 0.8333, 0.3333, 0.4899], ["Si", 0.0, 0.6667, 0.4899], ["Si", 0.0, 0.1667, 0.4899], ["C", 0.1667, 0.6667, 0.476], ["C", 0.3333, 0.0, 0.476], ["C", 0.1667, 0.1667, 0.476], ["C", 0.3333, 0.5, 0.476], ["C", 0.5, 0.8333, 0.476], ["C", 0.5, 0.3333, 0.476], ["C", 0.6667, 0.6667, 0.476], ["C", 0.8333, 0.0, 0.476], ["C", 0.6667, 0.1667, 0.476], ["C", 0.8333, 0.5, 0.476], ["C", 0.0, 0.8333, 0.476], ["C", 0.0, 0.3333, 0.476], ["Si", 0.1667, 0.6667, 0.4347], ["Si", 0.3333, 0.0, 0.4347], ["Si", 0.1667, 0.1667, 0.4347], ["Si", 0.3333, 0.5, 0.4347], ["Si", 0.5, 0.8333, 0.4347], ["Si", 0.5, 0.3333, 0.4347], ["Si", 0.6667, 0.6667, 0.4347], ["Si", 0.8333, 0.0, 0.4347], ["Si", 0.6667, 0.1667, 0.4347], ["Si", 0.8333, 0.5, 0.4347], ["Si", 0.0, 0.8333, 0.4347], ["Si", 0.0, 0.3333, 0.4347], ["C", 1.0, 0.5, 0.4211], ["C", 0.1667, 0.8333, 0.4211], ["C", 0.0, 0.0, 0.4211], ["C", 0.1667, 0.3333, 0.4211], ["C", 0.3333, 0.6667, 0.4211], ["C", 0.3333, 0.1667, 0.4211], ["C", 0.5, 0.5, 0.4211], ["C", 0.6667, 0.8333, 0.4211], ["C", 0.5, 1.0, 0.4211], ["C", 0.6667, 0.3333, 0.4211], ["C", 0.8333, 0.6667, 0.4211], ["C", 0.8333, 0.1667, 0.4211], ["Si", 1.0, 0.5, 0.3796], ["Si", 0.1667, 0.8333, 0.3796], ["Si", 0.0, 0.0, 0.3796], ["Si", 0.1667, 0.3333, 0.3796], ["Si", 0.3333, 0.6667, 0.3796], ["Si", 0.3333, 0.1667, 0.3796], ["Si", 0.5, 0.5, 0.3796], ["Si", 0.6667, 0.8333, 0.3796], ["Si", 0.5, 1.0, 0.3796], ["Si", 0.6667, 0.3333, 0.3796], ["Si", 0.8333, 0.6667, 0.3796], ["Si", 0.8333, 0.1667, 0.3796], ["C", 0.1667, 0.6667, 0.3658], ["C", 0.3333, 0.0, 0.3658], ["C", 0.1667, 0.1667, 0.3658], ["C", 0.3333, 0.5, 0.3658], ["C", 0.5, 0.8333, 0.3658], ["C", 0.5, 0.3333, 0.3658], ["C", 0.6667, 0.6667, 0.3658], ["C", 0.8333, 0.0, 0.3658], ["C", 0.6667, 0.1667, 0.3658], ["C", 0.8333, 0.5, 0.3658], ["C", 0.0, 0.8333, 0.3658], ["C", 0.0, 0.3333, 0.3658], ["H", 0.1667, 0.6667, 0.3423], ["H", 0.3333, 0.0, 0.3423], ["H", 0.1667, 0.1667, 0.3423], ["H", 0.3333, 0.5, 0.3423], ["H", 0.5, 0.8333, 0.3423], ["H", 0.5, 0.3333, 0.3423], ["H", 0.6667, 0.6667, 0.3423], ["H", 0.8333, 0.0, 0.3423], ["H", 0.6667, 0.1667, 0.3423], ["H", 0.8333, 0.5, 0.3423], ["H", 0.0, 0.8333, 0.3423], ["H", 0.0, 0.3333, 0.3423], ["Si", 0.007, 0.505, 0.0006], ["Si", 0.172, 0.8354, 0.0002], ["Si", 0.9996, 0.001, 0.9995], ["Si", 0.1662, 0.3343, 0.0011], ["Si", 0.3352, 0.6696, 0.0015], ["Si", 0.3332, 0.1707, 0.0002], ["Si", 0.5, 0.5046, 0.0011], ["Si", 0.6648, 0.8329, 0.0003], ["Si", 0.5051, 0.0031, 0.0007], ["Si", 0.6672, 0.3392, 0.0002], ["Si", 0.8308, 0.6664, 0.9994], ["Si", 0.8341, 0.1753, 0.9986], ["C", 0.1696, 0.6694, 0.0152], ["C", 0.3374, 0.0058, 0.0133], ["C", 0.166, 0.1672, 0.014], ["C", 0.3323, 0.5009, 0.0141], ["C", 0.5011, 0.8353, 0.0148], ["C", 0.5006, 0.3367, 0.0137], ["C", 0.6674, 0.6693, 0.0146], ["C", 0.8327, 0.0044, 0.012], ["C", 0.6689, 0.1731, 0.0134], ["C", 0.8358, 0.5024, 0.0132], ["C", 0.0001, 0.8341, 0.0125], ["C", 0.0004, 0.3346, 0.014], ["Si", 0.1671, 0.6671, 0.0557], ["Si", 0.3341, 0.001, 0.055], ["Si", 0.1664, 0.1664, 0.0553], ["Si", 0.333, 0.5001, 0.0555], ["Si", 0.5, 0.8335, 0.0556], ["Si", 0.5002, 0.3337, 0.0553], ["Si", 0.6669, 0.6673, 0.0554], ["Si", 0.8332, 0.0011, 0.0545], ["Si", 0.6674, 0.1681, 0.0551], ["Si", 0.8337, 0.5005, 0.0549], ["Si", 0.9997, 0.8332, 0.0546], ["Si", 0.9997, 0.3332, 0.0553], ["C", 0.1667, 0.5, 0.0688], ["C", 0.3333, 0.8333, 0.0688], ["C", 0.1667, 1.0, 0.0688], ["C", 0.3333, 0.3333, 0.0688], ["C", 0.5, 0.6667, 0.0688], ["C", 0.5, 0.1667, 0.0688], ["C", 0.6667, 0.5, 0.0688], ["C", 0.8333, 0.8333, 0.0688], ["C", 0.6667, 1.0, 0.0688], ["C", 0.8333, 0.3333, 0.0688], ["C", 0.0, 0.6667, 0.0688], ["C", 0.0, 0.1667, 0.0688], ["Si", 0.1667, 0.5, 0.1103], ["Si", 0.3333, 0.8333, 0.1103], ["Si", 0.1667, 1.0, 0.1103], ["Si", 0.3333, 0.3333, 0.1103], ["Si", 0.5, 0.6667, 0.1103], ["Si", 0.5, 0.1667, 0.1103], ["Si", 0.6667, 0.5, 0.1103], ["Si", 0.8333, 0.8333, 0.1103], ["Si", 0.6667, 1.0, 0.1103], ["Si", 0.8333, 0.3333, 0.1103], ["Si", 0.0, 0.6667, 0.1103], ["Si", 0.0, 0.1667, 0.1103], ["C", 0.1667, 0.6667, 0.1241], ["C", 0.3333, 0.0, 0.1241], ["C", 0.1667, 0.1667, 0.1241], ["C", 0.3333, 0.5, 0.1241], ["C", 0.5, 0.8333, 0.1241], ["C", 0.5, 0.3333, 0.1241], ["C", 0.6667, 0.6667, 0.1241], ["C", 0.8333, 0.0, 0.1241], ["C", 0.6667, 0.1667, 0.1241], ["C", 0.8333, 0.5, 0.1241], ["C", 0.0, 0.8333, 0.1241], ["C", 0.0, 0.3333, 0.1241], ["Si", 0.1667, 0.6667, 0.1654], ["Si", 0.3333, 0.0, 0.1654], ["Si", 0.1667, 0.1667, 0.1654], ["Si", 0.3333, 0.5, 0.1654], ["Si", 0.5, 0.8333, 0.1654], ["Si", 0.5, 0.3333, 0.1654], ["Si", 0.6667, 0.6667, 0.1654], ["Si", 0.8333, 0.0, 0.1654], ["Si", 0.6667, 0.1667, 0.1654], ["Si", 0.8333, 0.5, 0.1654], ["Si", 0.0, 0.8333, 0.1654], ["Si", 0.0, 0.3333, 0.1654], ["C", 1.0, 0.5, 0.1791], ["C", 0.1667, 0.8333, 0.1791], ["C", 0.0, 0.0, 0.1791], ["C", 0.1667, 0.3333, 0.1791], ["C", 0.3333, 0.6667, 0.1791], ["C", 0.3333, 0.1667, 0.1791], ["C", 0.5, 0.5, 0.1791], ["C", 0.6667, 0.8333, 0.1791], ["C", 0.5, 1.0, 0.1791], ["C", 0.6667, 0.3333, 0.1791], ["C", 0.8333, 0.6667, 0.1791], ["C", 0.8333, 0.1667, 0.1791], ["Si", 1.0, 0.5, 0.2206], ["Si", 0.1667, 0.8333, 0.2206], ["Si", 0.0, 0.0, 0.2206], ["Si", 0.1667, 0.3333, 0.2206], ["Si", 0.3333, 0.6667, 0.2206], ["Si", 0.3333, 0.1667, 0.2206], ["Si", 0.5, 0.5, 0.2206], ["Si", 0.6667, 0.8333, 0.2206], ["Si", 0.5, 1.0, 0.2206], ["Si", 0.6667, 0.3333, 0.2206], ["Si", 0.8333, 0.6667, 0.2206], ["Si", 0.8333, 0.1667, 0.2206], ["C", 0.1667, 0.6667, 0.2344], ["C", 0.3333, 0.0, 0.2344], ["C", 0.1667, 0.1667, 0.2344], ["C", 0.3333, 0.5, 0.2344], ["C", 0.5, 0.8333, 0.2344], ["C", 0.5, 0.3333, 0.2344], ["C", 0.6667, 0.6667, 0.2344], ["C", 0.8333, 0.0, 0.2344], ["C", 0.6667, 0.1667, 0.2344], ["C", 0.8333, 0.5, 0.2344], ["C", 0.0, 0.8333, 0.2344], ["C", 0.0, 0.3333, 0.2344], ["H", 0.1667, 0.6667, 0.2578], ["H", 0.3333, 0.0, 0.2578], ["H", 0.1667, 0.1667, 0.2578], ["H", 0.3333, 0.5, 0.2578], ["H", 0.5, 0.8333, 0.2578], ["H", 0.5, 0.3333, 0.2578], ["H", 0.6667, 0.6667, 0.2578], ["H", 0.8333, 0.0, 0.2578], ["H", 0.6667, 0.1667, 0.2578], ["H", 0.8333, 0.5, 0.2578], ["H", 0.0, 0.8333, 0.2578], ["H", 0.0, 0.3333, 0.2578], ["O", 0.9863, 0.49, 0.6379], ["O", 0.392, 0.4825, 0.7294], ["O", 0.8491, 0.5773, 0.8156], ["O", 0.7796, 0.1469, 0.8003], ["O", 0.2973, 0.9159, 0.8195], ["Al", 0.9767, 0.837, 0.6554], ["O", 0.0658, 0.8933, 0.6943], ["O", 0.5111, 0.0187, 0.6344], ["O", 0.7974, 0.2827, 0.6842], ["O", 0.4784, 0.3641, 0.9176], ["O", 0.6156, 0.7722, 0.852], ["Al", 0.2383, 0.7354, 0.803], ["O", 0.9913, 0.9926, 0.6372], ["O", 0.046, 0.2811, 0.8337], ["Al", 0.9581, 0.6096, 0.7666], ["O", 0.7811, 0.8465, 0.7936], ["Ca", 0.1468, 0.446, 0.7366], ["Al", 0.1323, 0.1552, 0.9427], ["Al", 0.0126, 0.3518, 0.9386], ["O", 0.3661, 0.8128, 0.9228], ["Al", 0.6713, 0.6844, 0.6568], ["O", 0.8158, 0.7537, 0.6825], ["O", 0.2118, 0.0783, 0.9163], ["O", 0.0661, 0.9952, 0.8243], ["O", 0.1634, 0.3281, 0.7775], ["O", 0.0624, 0.7173, 0.9184], ["O", 0.2878, 0.9315, 0.8827], ["O", 0.826, 0.6836, 0.6343], ["Al", 0.6964, 0.414, 0.8296], ["Ca", 0.9878, 0.0969, 0.7904], ["O", 0.8225, 0.0691, 0.8604], ["O", 0.1419, 0.5234, 0.9189], ["Ca", 0.5971, 0.8934, 0.7885], ["Al", 0.4318, 0.6251, 0.8483], ["O", 0.1068, 0.5422, 0.8083], ["Ca", 0.9906, 0.191, 0.6642], ["Al", 0.4999, 0.6692, 0.7198], ["O", 0.3391, 0.7222, 0.8387], ["O", 0.9832, 0.965, 0.7506], ["Al", 0.9694, 0.529, 0.8325], ["O", 0.9095, 0.5633, 0.6948], ["O", 0.526, 0.5073, 0.6357], ["O", 0.5382, 0.6631, 0.6828], ["Al", 0.0477, 0.0354, 0.7155], ["Ca", 0.7052, 0.3808, 0.7175], ["O", 0.8032, 0.6487, 0.9641], ["O", 0.36, 0.7732, 0.7743], ["O", 0.5082, 0.3549, 0.6865], ["O", 0.5358, 0.006, 0.9656], ["Ca", 0.3973, 0.3409, 0.7857], ["Al", 0.1713, 0.9523, 0.8018], ["Al", 0.5039, 0.3395, 0.6492], ["Al", 0.6589, 0.9283, 0.8726], ["Al", 0.8097, 0.8137, 0.7575], ["O", 0.8523, 0.6758, 0.7447], ["Al", 0.4152, 0.0983, 0.7534], ["O", 0.838, 0.2093, 0.9619], ["O", 0.5918, 0.11, 0.7578], ["O", 0.3468, 0.6778, 0.9652], ["Al", 0.396, 0.1845, 0.9287], ["O", 0.9143, 0.0729, 0.7048], ["O", 0.3306, 0.6705, 0.6361], ["Al", 0.4617, 0.9702, 0.9017], ["O", 0.6483, 0.7986, 0.7412], ["O", 0.349, 0.1817, 0.6372], ["Al", 0.9208, 0.719, 0.7075], ["O", 0.0023, 0.0072, 0.9633], ["O", 0.661, 0.3473, 0.9625], ["O", 0.6858, 0.6109, 0.9125], ["Al", 0.71, 0.2389, 0.939], ["Al", 0.3515, 0.8829, 0.8518], ["Al", 0.1208, 0.8871, 0.9003], ["O", 0.6594, 0.8195, 0.6356], ["O", 0.5955, 0.299, 0.8018], ["Al", 0.6648, 0.167, 0.6566], ["O", 0.0585, 0.2286, 0.9174], ["Ca", 0.3005, 0.5013, 0.6671], ["O", 0.8394, 0.4116, 0.7631], ["O", 0.3164, 0.9521, 0.7301], ["O", 0.0293, 0.6048, 0.8658], ["Al", 0.3895, 0.3262, 0.7159], ["O", 0.0908, 0.4199, 0.6895], ["O", 0.5012, 0.5055, 0.9655], ["O", 0.4795, 0.2812, 0.7424], ["O", 0.3205, 0.1806, 0.9641], ["O", 0.5515, 0.0561, 0.6865], ["O", 0.1031, 0.6355, 0.7429], ["Ca", 0.8433, 0.7831, 0.8371], ["Ca", 0.4865, 0.8387, 0.6653], ["Ca", 0.7134, 0.0646, 0.7181], ["O", 0.8207, 0.3506, 0.8409], ["Al", 0.1915, 0.6944, 0.9424], ["O", 0.6295, 0.9289, 0.9117], ["Al", 0.6434, 0.5062, 0.9448], ["O", 0.3714, 0.7251, 0.714], ["O", 0.6493, 0.3157, 0.6363], ["Al", 0.0013, 0.5448, 0.9011], ["Ca", 0.0581, 0.125, 0.87], ["O", 0.4144, 0.5347, 0.8818], ["O", 0.6517, 0.8247, 0.9644], ["O", 0.534, 0.1413, 0.9196], ["O", 0.2206, 0.1817, 0.7068], ["Al", 0.7096, 0.2518, 0.7819], ["Al", 0.8561, 0.2076, 0.8356], ["Ca", 0.3106, 0.023, 0.6805], ["Al", 0.9568, 0.4523, 0.6753], ["O", 0.5294, 0.9827, 0.8652], ["Al", 0.1746, 0.4164, 0.8104], ["O", 0.6157, 0.4621, 0.8557], ["O", 0.2908, 0.0959, 0.7797], ["Ca", 0.8234, 0.8341, 0.9292], ["O", 0.1783, 0.3301, 0.6355], ["O", 0.1387, 0.8432, 0.6389], ["O", 0.0872, 0.7657, 0.7892], ["O", 0.0336, 0.5093, 0.9654], ["O", 0.8038, 0.1566, 0.6352], ["O", 0.1924, 0.8291, 0.9659], ["Al", 0.5185, 0.8513, 0.946], ["O", 0.8632, 0.3675, 0.9174], ["Al", 0.2836, 0.7794, 0.7394], ["Al", 0.5537, 0.4933, 0.8875], ["Ca", 0.3369, 0.4993, 0.9285], ["O", 0.1583, 0.3244, 0.9645], ["O", 0.9692, 0.8916, 0.8871], ["O", 0.359, 0.4932, 0.8202]]}, "structure_after_r2scan": {"lattice_angstrom": [[9.228, 5.328, 0.0], [-9.228, 5.328, 0.0], [0.0, 0.0, 45.663]], "sites_fractional": [["Si", 0.9981, 0.4979, 0.602], ["Si", 0.1605, 0.8324, 0.6023], ["Si", 0.9968, 0.9987, 0.6006], ["Si", 0.1651, 0.3299, 0.6005], ["Si", 0.3303, 0.6665, 0.601], ["Si", 0.3303, 0.1642, 0.6006], ["Si", 0.502, 0.5009, 0.5981], ["Si", 0.6648, 0.832, 0.5993], ["Si", 0.4989, 0.0009, 0.5992], ["Si", 0.6658, 0.3298, 0.5986], ["Si", 0.8317, 0.6668, 0.5979], ["Si", 0.8278, 0.1628, 0.5991], ["C", 0.1632, 0.6666, 0.5878], ["C", 0.3291, 0.9974, 0.5873], ["C", 0.1648, 0.1635, 0.5866], ["C", 0.333, 0.4996, 0.5869], ["C", 0.4981, 0.833, 0.5864], ["C", 0.4984, 0.3314, 0.5862], ["C", 0.6652, 0.6662, 0.585], ["C", 0.8318, 0.9986, 0.5862], ["C", 0.6648, 0.1661, 0.5849], ["C", 0.8318, 0.4983, 0.5868], ["C", 0.9984, 0.8335, 0.586], ["C", 0.9979, 0.3316, 0.587], ["Si", 0.1659, 0.6669, 0.5459], ["Si", 0.3317, 0.9989, 0.5456], ["Si", 0.1661, 0.1656, 0.5453], ["Si", 0.3332, 0.5, 0.5453], ["Si", 0.4995, 0.8332, 0.5452], ["Si", 0.4994, 0.3326, 0.5448], ["Si", 0.6662, 0.6667, 0.5443], ["Si", 0.8334, 0.9998, 0.545], ["Si", 0.6665, 0.1667, 0.5444], ["Si", 0.8334, 0.4994, 0.5451], ["Si", 0.0004, 0.8338, 0.545], ["Si", 0.9997, 0.3332, 0.5456], ["C", 0.1667, 0.5, 0.5313], ["C", 0.3333, 0.8333, 0.5313], ["C", 0.1667, 1.0, 0.5313], ["C", 0.3333, 0.3333, 0.5313], ["C", 0.5, 0.6667, 0.5313], ["C", 0.5, 0.1667, 0.5313], ["C", 0.6667, 0.5, 0.5313], ["C", 0.8333, 0.8333, 0.5313], ["C", 0.6667, 1.0, 0.5313], ["C", 0.8333, 0.3333, 0.5313], ["C", 0.0, 0.6667, 0.5313], ["C", 0.0, 0.1667, 0.5313], ["Si", 0.1667, 0.5, 0.4899], ["Si", 0.3333, 0.8333, 0.4899], ["Si", 0.1667, 1.0, 0.4899], ["Si", 0.3333, 0.3333, 0.4899], ["Si", 0.5, 0.6667, 0.4899], ["Si", 0.5, 0.1667, 0.4899], ["Si", 0.6667, 0.5, 0.4899], ["Si", 0.8333, 0.8333, 0.4899], ["Si", 0.6667, 1.0, 0.4899], ["Si", 0.8333, 0.3333, 0.4899], ["Si", 0.0, 0.6667, 0.4899], ["Si", 0.0, 0.1667, 0.4899], ["C", 0.1667, 0.6667, 0.476], ["C", 0.3333, 0.0, 0.476], ["C", 0.1667, 0.1667, 0.476], ["C", 0.3333, 0.5, 0.476], ["C", 0.5, 0.8333, 0.476], ["C", 0.5, 0.3333, 0.476], ["C", 0.6667, 0.6667, 0.476], ["C", 0.8333, 0.0, 0.476], ["C", 0.6667, 0.1667, 0.476], ["C", 0.8333, 0.5, 0.476], ["C", 0.0, 0.8333, 0.476], ["C", 0.0, 0.3333, 0.476], ["Si", 0.1667, 0.6667, 0.4347], ["Si", 0.3333, 0.0, 0.4347], ["Si", 0.1667, 0.1667, 0.4347], ["Si", 0.3333, 0.5, 0.4347], ["Si", 0.5, 0.8333, 0.4347], ["Si", 0.5, 0.3333, 0.4347], ["Si", 0.6667, 0.6667, 0.4347], ["Si", 0.8333, 0.0, 0.4347], ["Si", 0.6667, 0.1667, 0.4347], ["Si", 0.8333, 0.5, 0.4347], ["Si", 0.0, 0.8333, 0.4347], ["Si", 0.0, 0.3333, 0.4347], ["C", 1.0, 0.5, 0.4211], ["C", 0.1667, 0.8333, 0.4211], ["C", 0.0, 0.0, 0.4211], ["C", 0.1667, 0.3333, 0.4211], ["C", 0.3333, 0.6667, 0.4211], ["C", 0.3333, 0.1667, 0.4211], ["C", 0.5, 0.5, 0.4211], ["C", 0.6667, 0.8333, 0.4211], ["C", 0.5, 1.0, 0.4211], ["C", 0.6667, 0.3333, 0.4211], ["C", 0.8333, 0.6667, 0.4211], ["C", 0.8333, 0.1667, 0.4211], ["Si", 1.0, 0.5, 0.3796], ["Si", 0.1667, 0.8333, 0.3796], ["Si", 0.0, 0.0, 0.3796], ["Si", 0.1667, 0.3333, 0.3796], ["Si", 0.3333, 0.6667, 0.3796], ["Si", 0.3333, 0.1667, 0.3796], ["Si", 0.5, 0.5, 0.3796], ["Si", 0.6667, 0.8333, 0.3796], ["Si", 0.5, 1.0, 0.3796], ["Si", 0.6667, 0.3333, 0.3796], ["Si", 0.8333, 0.6667, 0.3796], ["Si", 0.8333, 0.1667, 0.3796], ["C", 0.1667, 0.6667, 0.3658], ["C", 0.3333, 0.0, 0.3658], ["C", 0.1667, 0.1667, 0.3658], ["C", 0.3333, 0.5, 0.3658], ["C", 0.5, 0.8333, 0.3658], ["C", 0.5, 0.3333, 0.3658], ["C", 0.6667, 0.6667, 0.3658], ["C", 0.8333, 0.0, 0.3658], ["C", 0.6667, 0.1667, 0.3658], ["C", 0.8333, 0.5, 0.3658], ["C", 0.0, 0.8333, 0.3658], ["C", 0.0, 0.3333, 0.3658], ["H", 0.1667, 0.6667, 0.3423], ["H", 0.3333, 0.0, 0.3423], ["H", 0.1667, 0.1667, 0.3423], ["H", 0.3333, 0.5, 0.3423], ["H", 0.5, 0.8333, 0.3423], ["H", 0.5, 0.3333, 0.3423], ["H", 0.6667, 0.6667, 0.3423], ["H", 0.8333, 0.0, 0.3423], ["H", 0.6667, 0.1667, 0.3423], ["H", 0.8333, 0.5, 0.3423], ["H", 0.0, 0.8333, 0.3423], ["H", 0.0, 0.3333, 0.3423], ["Si", 0.0076, 0.5029, 0.0005], ["Si", 0.1716, 0.8331, 0.9997], ["Si", 0.999, 0.998, 0.9996], ["Si", 0.1667, 0.3321, 0.0012], ["Si", 0.3362, 0.668, 0.0014], ["Si", 0.3328, 0.1681, 0.0006], ["Si", 0.5017, 0.5029, 0.0012], ["Si", 0.6649, 0.8306, 0.0008], ["Si", 0.5065, 0.0011, 0.0001], ["Si", 0.6679, 0.3358, 0.0002], ["Si", 0.8312, 0.6643, 0.9995], ["Si", 0.8348, 0.1725, 0.9988], ["C", 0.17, 0.668, 0.0149], ["C", 0.3378, 0.0031, 0.0129], ["C", 0.1657, 0.1651, 0.0141], ["C", 0.3334, 0.4993, 0.0139], ["C", 0.5012, 0.8339, 0.0149], ["C", 0.5014, 0.3344, 0.0137], ["C", 0.6682, 0.6675, 0.0149], ["C", 0.8332, 0.0024, 0.0123], ["C", 0.6693, 0.1706, 0.0134], ["C", 0.8363, 0.5, 0.013], ["C", 0.0007, 0.8322, 0.0125], ["C", 0.001, 0.333, 0.014], ["Si", 0.1672, 0.6669, 0.0555], ["Si", 0.3343, 0.0004, 0.0548], ["Si", 0.1661, 0.166, 0.0553], ["Si", 0.3332, 0.4999, 0.0554], ["Si", 0.4998, 0.8333, 0.0556], ["Si", 0.5004, 0.3333, 0.0552], ["Si", 0.667, 0.6669, 0.0555], ["Si", 0.8333, 0.0008, 0.0546], ["Si", 0.6673, 0.1676, 0.055], ["Si", 0.8339, 0.4999, 0.0548], ["Si", 0.9998, 0.8328, 0.0545], ["Si", 0.9998, 0.3329, 0.0552], ["C", 0.1667, 0.5, 0.0688], ["C", 0.3333, 0.8333, 0.0688], ["C", 0.1667, 1.0, 0.0688], ["C", 0.3333, 0.3333, 0.0688], ["C", 0.5, 0.6667, 0.0688], ["C", 0.5, 0.1667, 0.0688], ["C", 0.6667, 0.5, 0.0688], ["C", 0.8333, 0.8333, 0.0688], ["C", 0.6667, 1.0, 0.0688], ["C", 0.8333, 0.3333, 0.0688], ["C", 0.0, 0.6667, 0.0688], ["C", 0.0, 0.1667, 0.0688], ["Si", 0.1667, 0.5, 0.1103], ["Si", 0.3333, 0.8333, 0.1103], ["Si", 0.1667, 1.0, 0.1103], ["Si", 0.3333, 0.3333, 0.1103], ["Si", 0.5, 0.6667, 0.1103], ["Si", 0.5, 0.1667, 0.1103], ["Si", 0.6667, 0.5, 0.1103], ["Si", 0.8333, 0.8333, 0.1103], ["Si", 0.6667, 1.0, 0.1103], ["Si", 0.8333, 0.3333, 0.1103], ["Si", 0.0, 0.6667, 0.1103], ["Si", 0.0, 0.1667, 0.1103], ["C", 0.1667, 0.6667, 0.1241], ["C", 0.3333, 0.0, 0.1241], ["C", 0.1667, 0.1667, 0.1241], ["C", 0.3333, 0.5, 0.1241], ["C", 0.5, 0.8333, 0.1241], ["C", 0.5, 0.3333, 0.1241], ["C", 0.6667, 0.6667, 0.1241], ["C", 0.8333, 0.0, 0.1241], ["C", 0.6667, 0.1667, 0.1241], ["C", 0.8333, 0.5, 0.1241], ["C", 0.0, 0.8333, 0.1241], ["C", 0.0, 0.3333, 0.1241], ["Si", 0.1667, 0.6667, 0.1654], ["Si", 0.3333, 0.0, 0.1654], ["Si", 0.1667, 0.1667, 0.1654], ["Si", 0.3333, 0.5, 0.1654], ["Si", 0.5, 0.8333, 0.1654], ["Si", 0.5, 0.3333, 0.1654], ["Si", 0.6667, 0.6667, 0.1654], ["Si", 0.8333, 0.0, 0.1654], ["Si", 0.6667, 0.1667, 0.1654], ["Si", 0.8333, 0.5, 0.1654], ["Si", 0.0, 0.8333, 0.1654], ["Si", 0.0, 0.3333, 0.1654], ["C", 1.0, 0.5, 0.1791], ["C", 0.1667, 0.8333, 0.1791], ["C", 0.0, 0.0, 0.1791], ["C", 0.1667, 0.3333, 0.1791], ["C", 0.3333, 0.6667, 0.1791], ["C", 0.3333, 0.1667, 0.1791], ["C", 0.5, 0.5, 0.1791], ["C", 0.6667, 0.8333, 0.1791], ["C", 0.5, 1.0, 0.1791], ["C", 0.6667, 0.3333, 0.1791], ["C", 0.8333, 0.6667, 0.1791], ["C", 0.8333, 0.1667, 0.1791], ["Si", 1.0, 0.5, 0.2206], ["Si", 0.1667, 0.8333, 0.2206], ["Si", 0.0, 0.0, 0.2206], ["Si", 0.1667, 0.3333, 0.2206], ["Si", 0.3333, 0.6667, 0.2206], ["Si", 0.3333, 0.1667, 0.2206], ["Si", 0.5, 0.5, 0.2206], ["Si", 0.6667, 0.8333, 0.2206], ["Si", 0.5, 1.0, 0.2206], ["Si", 0.6667, 0.3333, 0.2206], ["Si", 0.8333, 0.6667, 0.2206], ["Si", 0.8333, 0.1667, 0.2206], ["C", 0.1667, 0.6667, 0.2344], ["C", 0.3333, 0.0, 0.2344], ["C", 0.1667, 0.1667, 0.2344], ["C", 0.3333, 0.5, 0.2344], ["C", 0.5, 0.8333, 0.2344], ["C", 0.5, 0.3333, 0.2344], ["C", 0.6667, 0.6667, 0.2344], ["C", 0.8333, 0.0, 0.2344], ["C", 0.6667, 0.1667, 0.2344], ["C", 0.8333, 0.5, 0.2344], ["C", 0.0, 0.8333, 0.2344], ["C", 0.0, 0.3333, 0.2344], ["H", 0.1667, 0.6667, 0.2578], ["H", 0.3333, 0.0, 0.2578], ["H", 0.1667, 0.1667, 0.2578], ["H", 0.3333, 0.5, 0.2578], ["H", 0.5, 0.8333, 0.2578], ["H", 0.5, 0.3333, 0.2578], ["H", 0.6667, 0.6667, 0.2578], ["H", 0.8333, 0.0, 0.2578], ["H", 0.6667, 0.1667, 0.2578], ["H", 0.8333, 0.5, 0.2578], ["H", 0.0, 0.8333, 0.2578], ["H", 0.0, 0.3333, 0.2578], ["O", 0.9898, 0.4949, 0.6371], ["O", 0.3821, 0.4756, 0.7254], ["O", 0.8622, 0.5803, 0.8284], ["O", 0.7819, 0.1393, 0.8012], ["O", 0.2501, 0.8513, 0.8254], ["Al", 0.9793, 0.8372, 0.6547], ["O", 0.0646, 0.8903, 0.6939], ["O", 0.5116, 0.0171, 0.6346], ["O", 0.8088, 0.2854, 0.6811], ["O", 0.4732, 0.3533, 0.9194], ["O", 0.6176, 0.7521, 0.8502], ["Al", 0.2401, 0.7135, 0.801], ["O", 0.9901, 0.991, 0.6369], ["O", 0.0464, 0.2595, 0.8342], ["Al", 0.9835, 0.6007, 0.7591], ["O", 0.7817, 0.8308, 0.7944], ["Ca", 0.1317, 0.4029, 0.7353], ["Al", 0.1327, 0.1484, 0.9434], ["Al", 0.0168, 0.3447, 0.9396], ["O", 0.3685, 0.8124, 0.9228], ["Al", 0.6736, 0.6798, 0.6553], ["O", 0.8163, 0.7511, 0.6814], ["O", 0.211, 0.0677, 0.9174], ["O", 0.0663, 0.9788, 0.8233], ["O", 0.167, 0.3054, 0.7781], ["O", 0.0596, 0.7017, 0.9178], ["O", 0.2675, 0.9115, 0.8827], ["O", 0.8282, 0.6822, 0.6337], ["Al", 0.7107, 0.4044, 0.8343], ["Ca", 0.9853, 0.0803, 0.7907], ["O", 0.8056, 0.0455, 0.8596], ["O", 0.1505, 0.5159, 0.9199], ["Ca", 0.5935, 0.8651, 0.8015], ["Al", 0.4357, 0.5979, 0.8478], ["O", 0.1102, 0.5219, 0.808], ["Ca", 0.9834, 0.187, 0.6659], ["Al", 0.5113, 0.6596, 0.7184], ["O", 0.3511, 0.6939, 0.8347], ["O", 0.9891, 0.9529, 0.7516], ["Al", 0.9901, 0.5263, 0.8349], ["O", 0.9149, 0.5581, 0.6959], ["O", 0.528, 0.501, 0.6354], ["O", 0.5395, 0.653, 0.681], ["Al", 0.0458, 0.0287, 0.7166], ["Ca", 0.7005, 0.3434, 0.7164], ["O", 0.8039, 0.6446, 0.9643], ["O", 0.3809, 0.7836, 0.7754], ["O", 0.5047, 0.3362, 0.6872], ["O", 0.5408, 0.0049, 0.9649], ["Ca", 0.4068, 0.3097, 0.7915], ["Al", 0.1683, 0.9232, 0.8027], ["Al", 0.5051, 0.3338, 0.6496], ["Al", 0.6459, 0.8984, 0.8737], ["Al", 0.818, 0.7974, 0.7587], ["O", 0.8676, 0.6684, 0.7438], ["Al", 0.423, 0.0888, 0.7539], ["O", 0.8403, 0.2056, 0.9619], ["O", 0.6091, 0.1252, 0.7548], ["O", 0.3466, 0.6752, 0.965], ["Al", 0.3954, 0.1753, 0.93], ["O", 0.9146, 0.0766, 0.7089], ["O", 0.3316, 0.6676, 0.6362], ["Al", 0.4364, 0.9619, 0.8996], ["O", 0.6632, 0.7713, 0.7398], ["O", 0.3491, 0.1806, 0.6368], ["Al", 0.917, 0.7128, 0.7061], ["O", 0.9999, 0.0016, 0.9634], ["O", 0.6616, 0.3398, 0.9621], ["O", 0.6907, 0.5936, 0.9119], ["Al", 0.7125, 0.2328, 0.9385], ["Al", 0.2939, 0.7954, 0.857], ["Al", 0.112, 0.8767, 0.9024], ["O", 0.661, 0.8159, 0.635], ["O", 0.6284, 0.3085, 0.8027], ["Al", 0.67, 0.1652, 0.6562], ["O", 0.0587, 0.2193, 0.9176], ["Ca", 0.3039, 0.4917, 0.6658], ["O", 0.8625, 0.4074, 0.7616], ["O", 0.323, 0.946, 0.7301], ["O", 0.098, 0.6093, 0.8659], ["Al", 0.3872, 0.3174, 0.7168], ["O", 0.0985, 0.4219, 0.6883], ["O", 0.5063, 0.5035, 0.9655], ["O", 0.4694, 0.2705, 0.7444], ["O", 0.3173, 0.1748, 0.9645], ["O", 0.5621, 0.0611, 0.687], ["O", 0.1386, 0.621, 0.7408], ["Ca", 0.8526, 0.7834, 0.8387], ["Ca", 0.493, 0.8369, 0.6642], ["Ca", 0.681, 0.0042, 0.7213], ["O", 0.8428, 0.3481, 0.8452], ["Al", 0.1933, 0.6871, 0.9434], ["O", 0.6417, 0.8928, 0.9124], ["Al", 0.6475, 0.4995, 0.9454], ["O", 0.4292, 0.767, 0.7148], ["O", 0.6497, 0.3125, 0.6358], ["Al", 0.0166, 0.5358, 0.9006], ["Ca", 0.0542, 0.1134, 0.8714], ["O", 0.4194, 0.5228, 0.8827], ["O", 0.6498, 0.8193, 0.9653], ["O", 0.533, 0.133, 0.918], ["O", 0.217, 0.1755, 0.7076], ["Al", 0.7281, 0.2521, 0.7809], ["Al", 0.8583, 0.1952, 0.8366], ["Ca", 0.3145, 0.0205, 0.6805], ["Al", 0.965, 0.4554, 0.6744], ["O", 0.4944, 0.9216, 0.8672], ["Al", 0.1774, 0.3941, 0.8106], ["O", 0.59, 0.4064, 0.8582], ["O", 0.3139, 0.0678, 0.7847], ["Ca", 0.8124, 0.8241, 0.9297], ["O", 0.1684, 0.3219, 0.6354], ["O", 0.1399, 0.8426, 0.6384], ["O", 0.0893, 0.7431, 0.785], ["O", 0.0366, 0.5059, 0.9653], ["O", 0.8035, 0.1488, 0.6345], ["O", 0.1886, 0.8244, 0.9651], ["Al", 0.5245, 0.85, 0.945], ["O", 0.8699, 0.3603, 0.9166], ["Al", 0.3101, 0.7799, 0.7393], ["Al", 0.5516, 0.4717, 0.8886], ["Ca", 0.3453, 0.4944, 0.9296], ["O", 0.1575, 0.3191, 0.9647], ["O", 0.9634, 0.882, 0.8885], ["O", 0.3593, 0.4588, 0.8216]]}, "definitions": "The barrier for holes is the channel's valence edge less the insulator's, and that for electrons is the insulator's conduction edge less the channel's. By our own rule, the glass's valence edge passes over one filled level for every 20 anions, which in oxides usually puts it 0.2 to 0.7 eV under the highest, and with nitrogen can put it further. Its conduction edge passes over up to as many empty levels that are spread over fewer than ten atoms.", "run_times": ["r²SCAN and HSE06 on the channel's crystal (8 atoms): 8 s on 16 vCPUs (Intel Xeon).", "melt, quench and vibrations of the glass with PET-MAD, 6 runs (120 atoms): 1,281 to 2,503 s each on 4 vCPUs (AMD EPYC, Intel Xeon).", "r²SCAN relaxation of the glass in the DFT code, 6 runs (120 atoms): 113 to 518 s each on 16 vCPUs (AMD EPYC, Intel Xeon).", "levels of the glass in the DFT code, once with HSE06 and twice with dielectric-dependent PBE0, 6 runs (120 atoms): 210 to 281 s each on 16 vCPUs (AMD EPYC).", "melt and quench of the insulator on the channel with PET-MAD, 10 runs (293 atoms): 1,197 to 1,893 s each on 16 vCPUs (AMD EPYC).", "r²SCAN relaxation of the stack in the DFT code, 10 runs (389 atoms): 230 to 676 s each on 16 vCPUs (Intel Xeon)."]}